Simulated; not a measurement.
{"formula": "Ca2RhZn", "space_group": "Amm2", "property": "plasma frequency and Fermi velocity", "method": {"name": "r²SCAN", "program": "The DFT code and BoltzTraP2 26.3.1", "known_error": "In our tests on 28 metals, its plasma frequencies missed the measured ones by 13% in the median and were mostly too high, most of all in the magnets Fe and FeSn, at 1.7 and 2.6 times the measured."}, "notes": ["BoltzTraP2 interpolated the bands from 864 irreducible k-points. The sums over the Fermi surface are at 300 K, without spin–orbit coupling. The plasma frequency is Drude's, unscreened. All electrons are taken to have one mean free path λ, which isn't calculated. Correlations that make electrons heavier are left out."], "caution": "The crystal's structure or ground state is in some doubt; see the notes after the results.", "structure": {"cell": {"a": 4.213, "b": 4.231, "c": 10.775}, "sites": [["Ca", "2a", 0, 0, 0], ["Ca", "2b", 0.5, 0, 0.2822], ["Rh", "2a", 0, 0, 0.6998], ["Zn", "2b", 0.5, 0, 0.5802]], "relaxed_in": "r²SCAN", "starting_structure": "a calculated one from the Alexandria database"}, "values": {"plasma_frequency_eV": 3.78, "rms_fermi_velocity_1e5_m_per_s": 5.74, "resistivity_times_mean_free_path_1e-16_ohm_m2": 20.5, "lowest_plasma_frequency_eV": 2.96, "highest_plasma_frequency_eV": 4.74, "resistivity_times_mean_free_path_along_best_axis_1e-16_ohm_m2": 14.2, "resistivity_times_mean_free_path_along_worst_axis_1e-16_ohm_m2": 31.8}, "ground_state": {"method": "r²SCAN", "program": "dft", "energy_above_hull_meV_per_atom": 22, "magnetic_order": "none"}, "notes_on_the_results": {"notes": ["The plasma frequency is 4.74 eV along a, 3.43 along b and 2.96 along c, with a root mean square of 3.78. On their own k-mesh, these sums have 0.40 states per eV and atom at the Fermi level.", "The resistivity times λ is 14.2 × 10⁻¹⁶ Ω m² along a, 22.3 along b and 31.8 along c, with a harmonic mean of 20.5.", "The remaining notes are on the crystal's structure and ground state.", "The crystal lies 22 meV per atom above another structure of this formula, one from Alexandria in space group P2_1/m."]}, "run_times": {"this_property": ["r²SCAN single point with band energies, 4 runs (4 atoms, 480 k-points): from 18 s (bands at 150 k-points) to 30 s (bands at 320 k-points) on 4 vCPUs (AMD EPYC), summing to 94 s.", "r²SCAN single point with band energies (4 atoms, 480 k-points, bands at 864 k-points): 11 s on 16 vCPUs (AMD EPYC).", "BoltzTraP2, band interpolation and Boltzmann transport, 3 runs (4 atoms): from 5 s (2 bands, 150 irreducible k-points) to 7 s (3 bands, 864 irreducible k-points) on 4 vCPUs (AMD EPYC), summing to 17 s.", "Together these used 10 vCPU-minutes."]}}